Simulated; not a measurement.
{"formula": "LaCu2Zn10", "space_group": "Fmmm", "property": "orbital make-up of the electronic states", "method": {"name": "r²SCAN, with Löwdin's projections of the states", "program": "our DFT code", "known_error": "In our tests on 61 crystals, our DFT code and VASP agreed within 0.05 eV on a centre and 1 point on a share nine times in ten, but another choice of orbitals often changes a share by 10 to 60% of itself, and typically moves a centre by 0.1 eV, or by 0.3 for an early metal's d and 0.7 for a metal's p."}, "notes": ["Our DFT code projects the states on free atoms' orbitals, made orthogonal by Löwdin's method, and our own script averages over energy, so counts and shares are approximate.", "A shell's centre is the mean energy of the middle 80% of its filled states, over all its element's atoms, and its marks are the means around their 10% and 90% points. Its count includes its share of the bonds, so a formally empty shell has one too.", "In our tests against measurement (in arXiv:1505.05245 and arXiv:2007.11150), r²SCAN put the d states of Zn and Cd 1.6 to 3.2 eV too high.", "Energies are from the Fermi level, and states are counted down to −12 eV, or −17 for La 5d and Zn 3d. A shell may have gaps between its marks, so its centre is a mean and needn't be a level. Weight in a distant band can pull a mark far out, and the centre too.", "Densities of states are of both spins, and are converged to about 5%, except beside narrow peaks and in dips. Those at the Fermi level are averaged over about 0.1 eV, so beside a steep edge they take in its tail.", "The d shell of La is wide enough to take in part of the neighbours' states, so its weight in the filled states and at the Fermi level can be too high.", "The f shell of La is empty in the free atom, so its count is mixed in from other states, and its weight in the filled states and at the Fermi level depends much on the projection."], "caution": "Some of these results are doubtful; see the notes after them.", "values": {"filled_shells": {"La 5d": {"electrons_per_atom": 3.4, "centre_eV": -2.07, "lower_mark_eV": -6.5, "upper_mark_eV": -0.3}, "La 4f": {"electrons_per_atom": 0.2, "centre_eV": -1.94, "lower_mark_eV": -6.3, "upper_mark_eV": -0.2}, "Cu 3d": {"electrons_per_atom": 9.8, "centre_eV": -3.26, "lower_mark_eV": -4.2, "upper_mark_eV": -2.3}, "Zn 3d": {"electrons_per_atom": 10.0, "centre_eV": -7.56, "lower_mark_eV": -8.2, "upper_mark_eV": -7.0}}, "states_at_the_fermi_level_per_eV_per_atom": 0.28, "mean_states_per_eV_per_atom_in_ranges_from_the_fermi_level": {"−1.5 to 0 eV": 0.38, "−0.3 to 0 eV": 0.34, "0 to 0.3 eV": 0.24, "0 to 1.5 eV": 0.24}, "shares_at_the_fermi_level_percent": {"La 5d": 24, "Cu 3d": 5, "La 4f": 2, "Zn 3d": 2, "the rest": 67}, "states_at_the_fermi_level_per_eV_per_atom_of_its_element": {"La 5d": 0.87, "La 4f": 0.08, "Cu 3d": 0.093, "Zn 3d": 0.007}}, "structure": {"cell": {"a": 4.956, "b": 12.702, "c": 12.616}, "sites": [["La", "4a", 0, 0, 0], ["Cu", "8e", 0.25, 0.25, 0], ["Zn", "8d", 0.25, 0, 0.25], ["Zn", "16m", 0, 0.1174, 0.3892], ["Zn", "16m", 0, 0.1805, 0.1739]], "relaxed_in": "r²SCAN", "starting_structure": "a calculated one from the Alexandria database"}, "ground_state": {"method": "r²SCAN", "program": "our DFT code", "energy_above_hull_meV_per_atom": 60, "magnetic_order": "none"}, "notes_on_the_results": {"notes": ["Within 1.5 eV of the Fermi level the density of states, per eV and atom and averaged over about 0.1 eV, is highest (0.46) at −0.60 eV. Within 1.5 eV of the Fermi level it is lowest (0.22) at +0.45 eV.", "The rest of the states lies in shells that aren't named, such as most elements' outer s, or in no orbital, as between the atoms. At the Fermi level it is so large that the named shells are a poor description. Most metals' empty p shells aren't projected on, so their neighbours' counts and shares take in part of that weight."]}, "run_times": {"this_property": ["Our DFT code, r²SCAN single point with density of states (13 atoms, 8×8×8 k-mesh, 15×15×15 k-mesh for the density of states): 41 s on 16 vCPUs (AMD EPYC)."]}}